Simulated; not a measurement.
{"property": "capture of carriers at a defect's level", "host": "monoclinic HfO₂", "formula": "HfO2", "space_group": "P2_1/c", "defect": "Lu on a site of Hf next to Si on a site of Hf", "symbol": "Lu_Hf–Si_Hf", "level": "(-2/-3)", "series": ["Capture at the levels of Lu_Hf–Si_Hf in monoclinic HfO₂", "Capture at the (-2/-3) level of Lu_Hf in monoclinic HfO₂, alone and with a neighbouring defect", "Capture at the (-2/-3) level of Si_Hf in monoclinic HfO₂, alone and with a neighbouring defect"], "method": "Every value is calculated by DFT, and not measured, in our plane-wave PAW DFT code. Each is under its method's name: the screened hybrid HSE06; DD-r²SCAN, which is r²SCAN with a share of 1/ε∞ = 0.22 of unscreened exact exchange; the middle-range hybrid HISS; or plain r²SCAN, whose gap is too narrow. The cell has 144 sites, on r²SCAN's lattice, with one mean-value k-point and smooth cutoffs centred on 510 eV (HSE06 and HISS) and 540 eV (DD-r²SCAN and r²SCAN). Each charge's start came from a search of many sites, shapes and spins in r²SCAN and HSE06, on an earlier build. HSE06 relaxed those starts. To find two states that a downhill path joins, one charge's structure is then given the other charge and relaxed. Each method relaxed both states at those spins, and followed each along the line through the minima, with closed shells kept unpolarised. Lower electronic states were searched for at both minima's structures, and not at the other points. The points take a looser SCF tolerance than the default, which moved a test's energy by under 0.2 meV. Where the carrier leaves its orbital on the defect, the difference of the two curves is extended as a straight line. Levels have Kumagai and Oba's correction (Phys. Rev. B 89, 195205), and count from that method's own band edges. The ions beyond the cell are added, as a second vibration that a point charge displaces, to the relaxation energies, Huang–Rhys factors, light, barriers and cross-sections. Cross-sections follow Alkauskas, Yan and Van de Walle (Phys. Rev. B 90, 075202), on each method's anharmonic curves. All take HSE06's electron–phonon coupling with the bands within 26 meV of the edge, uncorrected for the cell's charge, and a point charge's Sommerfeld factor at HSE06's harmonic mean mass. That analysis is by our own code. There is no spin–orbit coupling, dispersion term, vibrational entropy or narrowing of the gap by vibrations.", "lab_check": {"result": "This kind missed most of the marks that were set before it was compared with measurements. Only its levels passed. The figures are HSE06's, mostly for Si, Ge and GaN, and no gate oxide or silicon nitride was checked.", "levels": "Passed in HSE06 and DD-r²SCAN, and missed in the other two. 55 of 57 were found, and missed by 0.13 eV on average (10% of the gap), and by up to 0.67. DD-r²SCAN's missed by 0.13, HISS's by 0.18 and r²SCAN's by 0.28. Differences within a host missed by 0.14 eV, which is 90% of their mean size, though those over 0.2 eV had the right sign in 93% of pairs. The only three in oxides (Ga₂O₃ and ZnO) were all about 0.4 eV too shallow (34 to 71% of their depth). HSE06's gaps of GaN and AlN are 8% too narrow, and the other hybrids' 5 to 16% too wide. Oxides' gaps may be further off.", "relaxation_energies": "Missed. 20 were too large by 0.17 eV on average (53% of the measured mean), as an offset and not a factor, and the other hybrids' were larger still. In GaN about 0.07 eV of that comes from how the measured ones are defined. Changes within a host were good to 28%, and those over 0.1 eV had the right sign in 96% of pairs. Ten phonon energies were 37% too low, largely as they leave out the ions beyond the cell.", "light": "Missed. All 16 energies were too low, by 0.45 eV on average (17%; DD-r²SCAN's missed by 12% and HISS's by 11%) and by up to 1.3 in ZnO, though changes over 0.2 eV within a host all had the right sign. Ten widths in GaN were within 11% on average, but their order was unreliable.", "cross_sections": "Missed badly. 30 of 44 got a value. The 16 that release under three times their relaxation energy were off by a median factor of 10, and by up to 10⁵. The other 14 were off by a median factor of about 6,000, and by up to 10¹⁰ or more, nearly all too low, as were all 7 at attractive centres.", "barriers": "Missed. The cross-sections' own had a value for only 11, which missed by 0.02 eV on average, or as much as their size. Of the 16 classical barriers on the curves, 8 were under 0.1 eV, and the rest were 0.12 to 2.3 eV. So a high barrier or a small cross-section here doesn't show that the real capture is slow."}, "known_error": "A random sample, of 69 levels of 25 defects, was repeated in HSE06 in a cell about twice as large, at one k-point. In gaps over 2 eV the levels moved by 0.3% of the gap on average, the relaxation energies by 1.5% of their mean and the barriers by 5% of theirs. In narrower gaps those were 1.3%, 7% and 27%, the last mostly in a few cases. Cross-sections typically moved under twofold, but at worst by over 10⁵ (in Ge). By the later, fuller set of those repeats, about one in nine distances between the minima, and one in seven Huang–Rhys factors, moved by 10% or more. Searching 26 crossings in all coordinates changed their barriers by about 20% of their mean, and lowered 5 by over 0.1 eV. In a small cell, VASP's HSE06 repeated 172 sums of the two relaxation energies to 0.3% of their mean in the wider gaps, and to 0.5% in the narrower. In one more it ended in another electronic state, and was 55% higher. A barrier that rests on an extended curve is rough. Searching 61 defects again, with three times the random moves, found a lower state at 7 of their 183 stable charges (4%).", "definitions": "Q is the mass-weighted distance along the straight line from the higher charge's minimum (x = 0) to the lower's (x = 1). A charge's relaxation energy is its energy at the other's structure above its own minimum. Its phonon energy is from the cell's curvature along Q about that minimum, and its Huang–Rhys factor counts the phonons in its relaxation. A barrier on the curves is the least classical energy at which the two states meet, with the carrier at its band's edge. Tunnelling or a crossing off the line can make a real activation energy far lower, and a repulsive centre's field adds to it. Marcus's is (released − λ)²/4λ, for the mean relaxation energy λ, where the two are within twofold. A capture is inverted if it releases more than the final charge's relaxation energy. Light's energies are vertical ones, between the level and that band's edge. They're given where they lie in the gap and both charges keep the carrier on the defect, and don't show that it glows. A width is at half height, for a Gaussian. It takes one vibration along the line for all those in the cell, and so is narrower than they would give wherever soft and stiff ones both take part. A cross-section is for direct capture by many phonons alone, into one final structure, and is the coefficient over √(3kT/m), with the density-of-states mass. It leaves out capture through excited or hydrogen-like states, other vibrations, Auger capture and light, so a real one can be far larger. The carrier is taken to be in its band, though many oxides trap holes by themselves. A host's atom between the sites, with an empty site beside it, has sometimes just swung aside by about 1 Å, with its bonds whole. A small v is a vacancy.", "notes_with_values_in_HSE06_unless_they_name_another_method": ["In this host HSE06 traps a hole with no defect, about 0.11 eV from its band's edge. So a defect binds one only by as much as its level is deeper than that.", "Some of these results are doubtful; see the notes after them."], "band_gap_eV": {"HSE06": 5.72, "DD-r²SCAN": 6.58, "HISS": 6.58, "r²SCAN": 4.59}, "level_above_valence_band_eV": {"HSE06": 5.24, "DD-r²SCAN": 5.91, "HISS": 6.04, "r²SCAN": 4.56}, "distance_between_the_minima_u½Å": {"HSE06": 2.0, "DD-r²SCAN": 2.01, "HISS": 2.02, "r²SCAN": 1.93}, "longest_move_of_an_atom_Å": {"HSE06": 0.14, "DD-r²SCAN": 0.14, "HISS": 0.14, "r²SCAN": 0.14}, "part_of_each_relaxation_energy_from_ions_beyond_the_cell_eV": 0.28, "states": [{"charge": -2, "net_spin_μB": 1, "structure_in_HSE06": "One Si lies 0.63 Å from a 7-fold site of Hf, with 3 O at 1.64 to 1.69 Å. One Lu lies on a 7-fold site of Hf, with 7 O at 2.12 to 2.35 Å. Those two atoms are 3.72 Å apart.", "relaxation_energy_eV": {"HSE06": 1.26, "DD-r²SCAN": 1.31, "HISS": 1.37, "r²SCAN": 1.13}, "phonon_energy_meV": {"HSE06": 46, "DD-r²SCAN": 47, "HISS": 49, "r²SCAN": 45}, "Huang_Rhys_factor": {"HSE06": 24.0, "DD-r²SCAN": 25.0, "HISS": 26.0, "r²SCAN": 22.0}}, {"charge": -3, "net_spin_μB": 0, "structure_in_HSE06": "One Si lies 0.51 Å from a 7-fold site of Hf, with 3 O at 1.72 to 1.84 Å. One Lu lies on a 7-fold site of Hf, with 7 O at 2.13 to 2.37 Å. Those two atoms are 3.70 Å apart.", "relaxation_energy_eV": {"HSE06": 1.05, "DD-r²SCAN": 1.11, "HISS": 1.2, "r²SCAN": 0.85}, "phonon_energy_meV": {"HSE06": 42, "DD-r²SCAN": 43, "HISS": 45, "r²SCAN": 39}, "Huang_Rhys_factor": {"HSE06": 22.0, "DD-r²SCAN": 23.0, "HISS": 24.0, "r²SCAN": 18.0}}], "electron_capture": {"reaction": "Lu_Hf–Si_Hf(-2) + e⁻ → Lu_Hf–Si_Hf(-3)", "centre": "repulsive", "energy_released_eV": {"HSE06": 0.48, "DD-r²SCAN": 0.67, "HISS": 0.54, "r²SCAN": 0.03}, "barrier_on_the_curves_eV": {"HSE06": 0.09, "DD-r²SCAN": 0.05}, "Marcus's_barrier_eV": {"HSE06": 0.1, "DD-r²SCAN": 0.06, "HISS": 0.11, "r²SCAN": 0.23}, "absorbed_light_that_frees_the_carrier_eV": {"HSE06": 1.74, "DD-r²SCAN": 1.98, "HISS": 1.91, "r²SCAN": 1.16}, "direct_multiphonon_cross_section_at_300_K_cm²": {"HSE06": 2.8e-19, "DD-r²SCAN": 1.3e-18, "HISS": 1.7e-19, "r²SCAN": 7.3e-22}, "its_range_among_the_hybrids_in_decades": 0.9, "in_HSE06": {"coupling_eV_per_u½Å": 0.068, "coupling_taken_at": "Lu_Hf–Si_Hf(-3)", "Sommerfeld_factor_at_300_K": 0.00016, "coefficient_at_300_K_cm³_per_s": 2.6e-12, "cross_section_cm²": {"150 K": 9.2e-21, "450 K": 1.7e-18}, "its_activation_energy_near_300_K_eV": 0.12}}, "hole_capture": {"reaction": "Lu_Hf–Si_Hf(-3) + h⁺ → Lu_Hf–Si_Hf(-2)", "centre": "attractive", "energy_released_eV": {"HSE06": 5.24, "DD-r²SCAN": 5.91, "HISS": 6.04, "r²SCAN": 4.56}, "barrier_rests_on_an_extended_curve_in": "r²SCAN", "barrier_on_the_curves_eV": {"HSE06": "over 2.5", "DD-r²SCAN": "over 2.5", "HISS": "over 2.5", "r²SCAN": "over 2.5"}, "Marcus's_barrier_eV": {"HSE06": "over 2.5", "DD-r²SCAN": "over 2.5", "HISS": "over 2.5", "r²SCAN": "over 2.5"}, "emitted_light_eV": {"HSE06": 3.98, "DD-r²SCAN": 4.6, "HISS": 4.66, "r²SCAN": 3.43}, "its_width_at_0_K_eV": {"HSE06": 0.61, "DD-r²SCAN": 0.63, "HISS": 0.65, "r²SCAN": 0.59}, "doubts_on_the_cross_section": "In HSE06 the capture releases over three times its relaxation energy, where one vibration gives far too little, and other routes usually take over. An attractive centre often captures much faster through its hydrogen-like states.", "direct_multiphonon_cross_section_at_300_K_cm²": {"HSE06": "under 1e-24", "DD-r²SCAN": "under 1e-24", "HISS": "under 1e-24", "r²SCAN": "under 1e-24"}, "in_HSE06": {"coupling_eV_per_u½Å": 0.01, "coupling_taken_at": "Lu_Hf–Si_Hf(-2)", "Sommerfeld_factor_at_300_K": 45.0}}, "agreement_between_methods": {"the_level_lies": {"in the gap's upper half": "HSE06, DD-r²SCAN, HISS and r²SCAN"}, "the_lower_barrier_on_the_curves_is": {"the electron's": "HSE06, DD-r²SCAN, HISS and r²SCAN"}, "the_electron's_capture_is": {"not inverted": "HSE06, DD-r²SCAN, HISS and r²SCAN"}, "the_hole's_capture_is": {"inverted": "HSE06, DD-r²SCAN, HISS and r²SCAN"}, "range_of_λ_among_the_hybrids_as_percent_of_its_mean": 11}, "atoms_in_HSE06": {"orbital_that_takes_the_carrier": "By Löwdin's projections at x = 0.5 and one k-point, which can make like atoms differ, it has 63% on Si1 (mostly s), and 3% on the half of the atoms that is furthest from the defect.", "bonds_and_near_distances_that_change_most_Å_from_-2_to_-3": ["O3–Si1 1.695 → 1.837", "O2–Si1 1.668 → 1.769", "O1–Si1 1.643 → 1.723", "Hf1–O1 2.136 → 2.059", "O2–Hf2 2.110 → 2.041", "Hf1–O3 2.150 → 2.095"], "columns": "atom | place at x = 0, in Å from the defect's middle | move to x = 1, in Å | moments at x = 0 and 1, in μB | Bader charges likewise", "nearest_atoms": ["Si1 | 1.16 1.42 -0.32 | 0.08 -0.06 0.09 | 0.56 0.00 | 2.51 1.83", "Lu1 | -1.16 -1.42 0.32 | 0.00 0.02 -0.01 | 0.00 0.00 | 2.24 2.23", "O1 | -0.04 0.30 -0.40 | -0.12 0.07 0.01 | 0.06 0.00 | -1.55 -1.54", "O2 | 0.56 2.69 0.56 | -0.04 0.05 0.02 | 0.06 0.00 | -1.55 -1.51", "O3 | 0.94 1.94 -1.92 | -0.01 0.03 -0.02 | 0.05 0.00 | -1.53 -1.49", "O4 | 0.65 -2.48 0.63 | 0.01 0.02 -0.01 | 0.00 0.00 | -1.37 -1.38", "O5 | -1.88 -2.92 -1.16 | 0.01 0.01 -0.01 | 0.00 0.00 | -1.42 -1.42", "O6 | -0.41 -0.72 2.31 | 0.00 0.00 0.00 | 0.00 0.00 | -1.37 -1.37", "O7 | -2.80 -0.22 1.34 | -0.01 0.00 0.00 | 0.00 0.00 | -1.42 -1.42", "O8 | -2.31 -2.99 1.53 | 0.00 0.00 -0.01 | 0.00 0.00 | -1.41 -1.41", "O9 | -2.34 -0.31 -1.39 | -0.04 0.00 -0.01 | 0.00 0.00 | -1.41 -1.41", "O10 | 3.42 2.44 -1.24 | 0.11 0.06 -0.07 | 0.04 0.00 | -1.38 -1.38", "O11 | 2.90 -0.45 -1.38 | 0.08 -0.06 -0.03 | 0.03 0.00 | -1.37 -1.36", "Hf1 | -0.81 0.76 -2.34 | 0.04 0.03 0.03 | 0.01 0.00 | 2.75 2.74", "Hf2 | -1.21 3.83 0.31 | 0.01 0.00 0.00 | 0.01 0.00 | 2.76 2.75"]}, "curves_in_HSE06": {"columns": "x | Q in u½Å | the cell's energy in eV above its own minimum, of Lu_Hf–Si_Hf(-2) | of Lu_Hf–Si_Hf(-3). Brackets mark a point that the curve leaves out, as one charge's electrons are changing their state there or before it, and a dash one that wasn't obtained.", "points": ["-1.58 | -3.17 | 2.542 | –", "-1.15 | -2.31 | 1.391 | (2.728)", "-0.76 | -1.52 | 0.603 | (1.997)", "-0.37 | -0.75 | 0.145 | (1.338)", "0.00 | 0.00 | 0.000 | 0.767", "0.25 | 0.50 | 0.063 | 0.448", "0.50 | 1.00 | 0.250 | 0.205", "0.75 | 1.50 | 0.555 | 0.052", "1.00 | 2.00 | 0.972 | 0.000", "1.41 | 2.83 | 1.883 | 0.143", "1.84 | 3.69 | 3.107 | 0.596", "2.30 | 4.60 | 4.641 | 1.390", "2.79 | 5.59 | 6.525 | 2.585"]}, "host_crystal": {"primitive_cell_Å": ["5.1136 0.0000 -0.0068", "0.0000 5.1816 0.0000", "-0.8647 0.0000 5.2237"], "supercell_matrix": [[-1, 2, -1], [1, 2, 1], [2, -1, -1]], "nearest_image_Å": 12.4, "means_over_directions_in_r²SCAN": {"optical_permittivity": 4.55, "static_permittivity": 17.6, "mean_longitudinal_optical_phonon_meV": 83}, "masses_of_one_band_and_valley_in_HSE06": {"electron": {"density_of_states": 1.6, "harmonic_mean": 1.3}, "hole": {"density_of_states": 3.1, "harmonic_mean": 2.7}}}, "notes_on_the_results": {"notes_with_values_in_HSE06_unless_they_name_another_method": ["This Lu_Hf–Si_Hf(-2) lies 0.02 eV above the lowest that was found at that charge. The level between the two charges' lowest states is at 5.26 eV from the valence band's edge.", "In the search for starts this pair at -3 lay above its separated parts at every Fermi level, so there it isn't bound, and would last only while they can't move."]}, "run_times": ["HSE06 relaxation and search for lower electronic states in our DFT code, 3 runs (144 atoms): 30 to 36 s each on one H100.", "HSE06 in our DFT code: both charges' relaxations, the points of both curves, and the searches for lower electronic states (144 atoms): 231 s on one H100.", "HSE06 relaxation of the perfect supercell, and band edges in the primitive cell, in our DFT code (144 atoms): 19 s on one H200.", "HSE06 electron–phonon couplings with the band edges in our DFT code (144 atoms): 153 s on one H100.", "DD-r²SCAN in our DFT code: both charges' relaxations, the points of both curves, and the searches for lower electronic states (144 atoms): 302 s on one H100.", "DD-r²SCAN relaxation of the perfect supercell, and band edges in the primitive cell, in our DFT code (144 atoms): 17 s on one H200.", "HISS in our DFT code: both charges' relaxations, the points of both curves, and the searches for lower electronic states (144 atoms): 282 s on one H100.", "HISS relaxation of the perfect supercell, and band edges in the primitive cell, in our DFT code (144 atoms): 49 s on one H200.", "r²SCAN in our DFT code: both charges' relaxations, the points of both curves, and the searches for lower electronic states (144 atoms): 1,474 s on 32 vCPUs (Intel Xeon 6975P-C).", "r²SCAN relaxation of the perfect supercell, and band edges in the primitive cell, in our DFT code (144 atoms): 20 s on 32 vCPUs (AMD EPYC)."]}